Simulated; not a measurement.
{"formula": "Ba2Ca2Ga3", "space_group": "C2/m", "property": "plasma frequency and Fermi velocity", "method": {"name": "r²SCAN", "program": "The DFT code and BoltzTraP2 26.3.1", "known_error": "In our tests on 28 metals, its plasma frequencies missed the measured ones by 13% in the median and were mostly too high, most of all in the magnets Fe and FeSn, at 1.7 and 2.6 times the measured."}, "notes": ["BoltzTraP2 interpolated the bands from 685 irreducible k-points. The sums over the Fermi surface are at 300 K, without spin–orbit coupling. The plasma frequency is Drude's, unscreened. All electrons are taken to have one mean free path λ, which isn't calculated. Correlations that make electrons heavier are left out.", "These are the figures of the magnetic order that is given, and can change much with that order."], "caution": "The crystal's structure or ground state is in some doubt; see the notes after the results.", "structure": {"cell": {"a": 15.381, "b": 3.982, "c": 8.136, "beta": 107.52}, "sites": [["Ba", "4i", 0.314, 0, 0.7471], ["Ca", "4i", 0.4359, 0, 0.2446], ["Ga", "2a", 0, 0, 0], ["Ga", "4i", 0.0805, 0, 0.4707]], "relaxed_in": "r²SCAN", "starting_structure": "a calculated one from the Alexandria database"}, "values": {"plasma_frequency_eV": 2.9, "rms_fermi_velocity_1e5_m_per_s": 4.03, "resistivity_times_mean_free_path_1e-16_ohm_m2": 26.4, "lowest_plasma_frequency_eV": 1.79, "highest_plasma_frequency_eV": 4.04, "resistivity_times_mean_free_path_along_best_axis_1e-16_ohm_m2": 15.8, "resistivity_times_mean_free_path_along_worst_axis_1e-16_ohm_m2": 55.1, "spin_polarisation_of_current_percent": -1}, "ground_state": {"method": "r²SCAN", "program": "dft", "energy_above_hull_meV_per_atom": 103, "magnetic_order": "ferromagnetic", "kind_of_order_is_decided_in_this_method": false}, "notes_on_the_results": {"notes": ["The plasma frequency is 4.04 eV along b, 2.41 at 12° from c and 1.79 at 12° from the normal to the bc plane, with a root mean square of 2.90.", "The resistivity times λ is 15.8 × 10⁻¹⁶ Ω m² along b, 30.8 at 10° from c and 55.1 at 10° from the normal to the bc plane, with a harmonic mean of 26.4.", "The mean plasma frequency is 2.04 eV for the majority spin and 2.06 eV for the minority spin, which add in squares. In these sums the two spins have 0.39 and 0.29 states per eV and atom, with root-mean-square velocities of 3.74 and 4.39 × 10⁵ m/s. With one relaxation time, the current's spin polarisation is 1%, in favour of the minority spin.", "The remaining notes are on the crystal's structure and ground state.", "The magnetic order is undecided, since no order with opposed spins was tried. DFT often gives a metal weak moments that the real one lacks, so this one's may not be real."]}, "run_times": {"this_property": ["r²SCAN single point with band energies, 5 runs (7 atoms, 432 k-points, spin-polarised): from 29 s (bands at 239 k-points) to 70 s (bands at 320 k-points) on 16 vCPUs, summing to 4.0 min.", "BoltzTraP2, band interpolation and Boltzmann transport, 3 runs (7 atoms): from 5 s (10 bands, 104 irreducible k-points) to 7 s (11 bands, 685 irreducible k-points) on 4 vCPUs (AMD EPYC), summing to 18 s.", "Together these used 65 vCPU-minutes."]}}